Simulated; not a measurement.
{"formula": "Rb4SbBr", "space_group": "C2/c", "property": "electric field gradients and quadrupole couplings", "method": {"name": "r²SCAN+rVV10", "program": "dft", "known_error": "In our tests on 74 crystals, 83 quadrupole couplings of various elements lay typically 10% from the measured ones, and within 25% four times in five, though small ones can be far off."}, "notes": ["The gradients are for atoms at rest. Vzz is the tensor's principal value of largest size. A coupling is the size of eQVzz/h, for the isotope's tabulated quadrupole moment Q (Stone, IAEA, INDC(NDS)-0833, 2021). A site's number counts its element's sites in the structure's order.", "Spin–orbit coupling is left out, which can move the gradients at and beside Sb. In our tests it moved some heavy elements' by next to nothing, and Bi's in Bi₂Se₃ by over half."], "caution": "Some of these results are doubtful; see the notes after them.", "values": {"sites": {"Rb1": {"Vzz_1e21_V_per_m2": 7.2, "asymmetry": 0.76, "isotope": "87Rb", "quadrupole_coupling_size_MHz": 23.2, "highest_NQR_line_MHz": 12.7}, "Rb2": {"Vzz_1e21_V_per_m2": 4.15, "asymmetry": 0.92, "isotope": "87Rb", "quadrupole_coupling_size_MHz": 13.4, "highest_NQR_line_MHz": 7.58}, "Sb": {"Vzz_1e21_V_per_m2": 5.78, "asymmetry": 0.28, "isotope": "121Sb", "quadrupole_coupling_size_MHz": 75.8, "highest_NQR_line_MHz": 22.4}, "Br": {"Vzz_1e21_V_per_m2": -0.45, "asymmetry": 0.52, "Vzz_axis": "at 45° to its shortest bond (to Rb)", "isotope": "79Br", "quadrupole_coupling_size_MHz": 3.38, "highest_NQR_line_MHz": 1.76}}}, "structure": {"cell": {"a": 11.222, "b": 17.503, "c": 8.272, "beta": 128.56}, "sites": [["Rb", "8f", 0.1538, 0.213, 0.1282], ["Rb", "8f", 0.2236, 0.4766, 0.24], ["Sb", "4e", 0, 0.6315, 0.25], ["Br", "4e", 0, 0.0777, 0.25]], "relaxed_in": "r²SCAN+rVV10", "starting_structure": "a calculated one from the Alexandria database"}, "ground_state": {"method": "r²SCAN+rVV10", "program": "dft", "energy_above_hull_meV_per_atom": 66, "magnetic_order": "none"}, "notes_on_the_results": {"notes": ["By Löwdin's projections, Br's p orbital along the axis of Vzz holds 1.93 electrons, and the two across it 1.93 each on average. These counts move charge from anions to cations, so they compare only between sites with like neighbours, and to about 0.03 electron. In our tests an imbalance of under 0.2 electron followed the gradient poorly.", "Where the asymmetry is near 1, Vzz's sign and axis say little.", "The remaining notes are on the crystal's structure and ground state.", "Started from a learned potential's guess instead, DFT relaxes the crystal into another form, with space group I4_1/amd and 49.64 Å³ per atom, which is 9 meV per atom lower.", "Another structure of this formula, one from Alexandria in space group Fddd, lies 9 meV per atom below the crystal.", "In r²SCAN+rVV10, a gap as narrow as this crystal's is often half the real one, or less."]}, "run_times": {"this_property": ["r²SCAN+rVV10 single point with electric field gradients (12 atoms, 75 k-points): 21 s on 16 vCPUs (Intel Xeon).", "r²SCAN+rVV10 single point (12 atoms, 75 k-points): 19 s on 16 vCPUs (Intel Xeon).", "Together these used 11 vCPU-minutes."]}}